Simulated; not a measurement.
{"formula": "W8Ru", "space_group": "I4/mmm", "property": "Bader charges", "method": {"name": "r²SCAN, with Bader's analysis of the density", "program": "our DFT code", "known_error": "In our tests on over 100 crystals, our DFT code's and VASP's mean charges of an element differed by 0.01 e in the median, and by about 0.3 e at most, in perchlorates, where our DFT code's match a calculation with all the electrons."}, "notes": ["Sites are numbered by element in the order of the structure's list, and are given only where an element's atoms differ by 0.05 e or more.", "A Bader charge is not an oxidation state: in a salt it's usually smaller, and in an alloy it also counts how the atoms share the space.", "Our own script averages the atoms' charges, and gives any maximum of the density on a bond between two like atoms of a non-metal or metalloid to those atoms.", "Electrons between the atoms, as in an electride, count as an atom's unless the density has a maximum there.", "The values leave out spin–orbit coupling."], "values": {"mean_charges_e": {"W": 0.09, "Ru": -0.75}, "charges_of_unlike_sites_e": {"W1": 0.15, "W2": 0.03}, "mean_basin_volumes_Å3": {"W": 15.6, "Ru": 16.7}}, "structure": {"cell": {"a": 9.463, "c": 3.157}, "sites": [["W", "8h", 0.3319, 0.3319, 0], ["W", "8i", 0.3315, 0, 0], ["Ru", "2a", 0, 0, 0]], "relaxed_in": "r²SCAN", "starting_structure": "a calculated one from the Alexandria database"}, "ground_state": {"method": "r²SCAN", "program": "our DFT code", "energy_above_hull_meV_per_atom": 102, "magnetic_order": "none"}, "run_times": {"this_property": ["Our DFT code, r²SCAN single point with Bader charges (9 atoms, 648 k-points): 53 s on 4 vCPUs (Intel Xeon)."]}}